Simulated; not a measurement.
{"formula": "Fe5Sn7", "space_group": "I4mm", "property": "relaxed structure and formation energy", "method": {"name": "r²SCAN", "program": "dft", "known_error": "On magnetic metals in our tests, it missed measured formation enthalpies by 0.08 eV per atom and volumes by 2% on average. Its competing phases and elements may have used one too. Put on one zero, their energies agreed within 0.13 meV per atom in nine of ten, but about one magnetic run in fifty ended in another state."}, "notes": ["A learned potential took the relaxation's first steps, and DFT finished it. No distortion of lower symmetry was looked for, except any that an order of spins or orbitals brings, so the crystal may be unstable against one.", "The values with spin–orbit coupling rest on a further run, with no atom moved and the spins started along c. All the others leave it out.", "The hull is built from a list of measured and predicted phases of these elements, in the same method. Most of those were relaxed by a learned potential and then loosely by DFT, which in a few left the potential's cell as it was.", "In our tests the cohesive energies of 22 transition metals missed by 0.4 eV per atom on average, and a compound carries its elements' errors in proportion.", "The states at the Fermi level are averaged over about 0.1 eV.", "A label such as Fe1 counts that element's sites, in the structure's order.", "The formation energy is relative to ferromagnetic bcc Fe and grey Sn.", "Our list of phases has no other structure of this formula, so none was compared.", "r²SCAN puts the magnetic metals Cr, Fe and Co too low in energy beside many of their compounds, so one that has been made can seem unstable, most of all where that element is among its competing phases. In our tests, the formation energies of CoSb, Co₂P, Zr₂Co, HfCo₂, FeGe, FeSi and Cr₃Si lay about 0.1 to 0.2 eV per atom above measured ones, but those of Pt's alloys with Cr or Fe (CrPt₃, FePt, FePt₃ and Fe₃Pt) lay about as far below. r²SCAN puts grey tin, the reference for Sn, about 0.1 eV per atom too far below white tin, the metal (against the real difference in Mehl et al., arXiv:2010.07168). So a metal's formation energy can be about 0.1 eV too high for each Sn atom, as our fit to measured intermetallics also finds, with a wide scatter. That changes its energy above the hull only where elemental Sn is a competing phase.", "r²SCAN can give a metal moments that are too large, or that the real one lacks, and can choose the wrong order."], "values": {"formation_energy_eV_per_atom": 0.156, "energy_above_hull_meV_per_atom": 156, "cohesive_energy_eV_per_atom": 3.69, "band_gap_eV": 0.0, "states_at_fermi_level_per_eV_per_atom": 0.51, "unenhanced_sommerfeld_coefficient_mJ_per_K2_per_mol_of_atoms": 1.2, "density_g_per_cm3": 7.88, "volume_Å3_per_atom": 19.5, "magnetic_order": "antiferromagnetic", "kind_of_order_is_decided_in_this_method": true, "net_moment_μB_per_formula_unit": 0.0, "formation_energy_with_spin_orbit_eV_per_atom": 0.158, "band_gap_with_spin_orbit_eV": 0.0, "states_at_fermi_level_with_spin_orbit_per_eV_per_atom": 0.51, "dimensions_of_bonding": 3, "is_polar": true, "nearest_neighbours_Å": {"Fe–Fe": 2.49, "Fe–Sn": 2.61}, "neighbours": {"Fe1": "4 Fe at 2.56 Å and 5 Sn (1 at 2.61 and 4 at 2.62 Å)", "Fe2": "3 Fe (2 at 2.49 and 1 at 2.56 Å) and 7 Sn at 2.71 to 3.06 Å", "Sn1": "5 Fe (1 at 2.61 and 4 at 2.75 Å)", "Sn2": "4 Fe (2 at 2.86 and 2 at 3.06 Å) and 6 Sn (4 at 3.08 and 2 at 3.29 Å)", "Sn3": "5 Fe (1 at 2.62, 2 at 2.71 and 2 at 2.83 Å) and 4 Sn (2 at 3.08 and 2 at 3.37 Å)"}, "lowest_mixture_of_other_formulas": [{"formula": "Sn", "share_of_atoms": 0.583}, {"formula": "Fe", "share_of_atoms": 0.417}], "energy_above_that_mixture_meV_per_atom": 156}, "structure": {"cell": {"a": 8.435, "c": 6.578}, "sites": [["Fe", "2a", 0, 0, 0], ["Fe", "8d", 0.2089, 0, 0.2824], ["Sn", "2a", 0, 0, 0.6032], ["Sn", "4b", 0, 0.5, 0.061], ["Sn", "8c", 0.2185, 0.2185, 0.9566]], "relaxed_in": "r²SCAN", "before_relaxation": {"source": "a calculated one from the Alexandria database", "space_group": "I4mm", "cell": {"a": 8.327, "c": 6.567}, "sites": [["Fe", "2a", 0, 0, 0], ["Fe", "8d", 0.2118, 0, 0.3044], ["Sn", "2a", 0, 0, 0.6157], ["Sn", "4b", 0, 0.5, 0.1052], ["Sn", "8c", 0.2144, 0.2144, 0.9726]]}}, "run_times": {"relaxation_and_ground_state": ["The learned potential PET-OMat, first guess at the structure, which DFT may not use (12 atoms): 8 s on 4 vCPUs (AMD EPYC).", "r²SCAN single point, 19 runs: from 9 s (12 atoms, 192 k-points, light settings) to 8.2 min (12 atoms, 192 k-points, spin-polarised, light settings) on 4 vCPUs, summing to 31 min.", "r²SCAN single point, 3 runs (spin-polarised): from 4 s (24 atoms, 108 k-points, light settings) to 5 s (48 atoms, 4×4×4 k-mesh, light settings) on one H100 GPU, summing to 14 s.", "r²SCAN single point (12 atoms, 360 k-points, spin-polarised): 21 s on 16 vCPUs (Intel Xeon).", "r²SCAN relaxation, 4 runs (spin-polarised): from 66 s (12 atoms, 192 k-points, 8 steps) to 3.0 min (12 atoms, 192 k-points, 7 steps) on 4 vCPUs, summing to 7.1 min.", "r²SCAN relaxation, 2 runs (24 atoms, spin-polarised): 56 s (96 k-points, 6 steps) and 2.4 min (108 k-points, 7 steps) on 16 vCPUs.", "r²SCAN single point with band energies (24 atoms, 180 k-points, bands at 109 k-points, spin-polarised): 90 s on 16 vCPUs (AMD EPYC).", "r²SCAN single point with density of states (24 atoms, 75 k-points, 600-point k-mesh for the density of states, spin-polarised): 6 s on one H100 GPU.", "r²SCAN+SOC single point with density of states (24 atoms, 75 k-points, 600-point k-mesh for the density of states): 55 min on 16 vCPUs (Intel Xeon).", "Together these used 19 vCPU-hours and 20 s of an H100."]}}